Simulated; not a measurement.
{"formula": "Pa2O2Cl5", "space_group": "Cmmm", "property": "refractive index and optical absorption", "method": {"name": "r²SCAN+rVV10 by independent particles, moved to HSE06's gap, without excitons, local fields, phonons or spin–orbit coupling", "program": "dft"}, "notes": ["The remaining notes are on the crystal's structure and ground state.", "Few compounds of Pa have been made, so a missing competing phase is likelier than usual.", "A partly filled 5f shell has several states in r²SCAN, and a calculation can end in one that is up to 0.1 eV per atom above the lowest, with another gap and another ranking of the magnetic orders.", "r²SCAN puts the filled 5f levels of protactinium too high and the empty ones too low, so the real gap may be much wider than r²SCAN's, as it was by 1.5 to 2 eV in our tests of three dioxides.", "With spin–orbit coupling a gap in r²SCAN+rVV10 is usually too narrow, so it needn't be nearer the real one than the gap without.", "r²SCAN+rVV10 can choose the wrong magnetic order, or give one to a crystal that really has none."], "caution": "Some of these results are doubtful; see the notes after them.", "structure": {"cell": {"a": 8.524, "b": 13.844, "c": 4.14}, "sites": [["Pa", "4i", 0, 0.1996, 0], ["O", "4j", 0, 0.1996, 0.5], ["Cl", "2a", 0, 0, 0], ["Cl", "8p", 0.1897, 0.3614, 0]], "relaxed_in": "r²SCAN+rVV10", "starting_structure": "a guess, made by putting other elements into another crystal's structure, and relaxing or resizing it with learned potentials"}, "values": {"refractive_index_at_589_nm": null, "onset_of_direct_absorption_at_1_per_μm_eV": null}, "ground_state": {"method": "r²SCAN+rVV10", "program": "dft", "energy_above_hull_meV_per_atom": 17, "magnetic_order": "antiferromagnetic"}, "notes_on_the_results": {"notes": ["The unshifted direct gap is under 0.15 eV. The dipoles grow as one over that gap, and a shift doesn't shrink them, so the absorption near the edge can be far too high. So none of the figures in these notes is given as a value.", "Optical spectrum by independent particles, in the DFT code with r²SCAN+rVV10, without excitons, local fields, phonons or spin–orbit coupling. Every transition is moved up by 0.54 eV, which makes the least direct gap 0.65 eV, as in HSE06. The band gap in HSE06 is 0.62 eV, and without phonons nothing is absorbed between the two.", "The transition across r²SCAN+rVV10's least direct gap is weak: its Kane energy 2|p|²/m is 0.02 eV, as a mean over polarisations (0.04 along a, 0.02 along b and 0.00 along c). No transition at that point up to 3.0 eV higher has a mean Kane energy of 1 eV. But absorption is strong just above that gap, from transitions at other k-points, so this one doesn't describe the edge, which is given no Kane energy.", "Averaged over polarisations, absorption reaches 1 per μm (10⁴ cm⁻¹) at 0.65 eV, which is 0.03 eV above the band gap of 0.62 eV, and 10 per μm at 0.65 eV. At 589 nm (2.10 eV) it is 0.19 per μm.", "Some polarisation reaches 1 per μm at 0.65 eV, and each has done so by 1.88 eV. But they don't all reach it at once until 4.70 eV, so no spread is given. By axis, it is first reached at 0.65 eV along a, 0.65 eV along b and 1.87 eV along c.", "Up to 8 eV, the mean ε₂, smoothed by 0.1 eV, has peaks of 2.0 at 4.3 eV and 2.4 at 5.3 eV.", "With the ions held, the mean permittivity is 7.64 in the static limit, for a long-wave index of 2.76 and a birefringence of 2.033. At 589 nm the mean refractive index is 1.80 (1.63 along a, 1.89 along b and 1.88 along c), with a birefringence of 0.375. That photon's energy lies above the direct gap, so the index there is the real part of a complex one, and can change fast with the wavelength. The mean index rises by 0.1003 from 656 to 486 nm, for an Abbe number of 8.0, which doesn't count, since the crystal absorbs at or near those wavelengths.", "Sunlight (AM1.5G) offers 61.6 mA/cm² above the band gap of 0.62 eV, of which a film 500 nm thick on a mirror, with no reflection at its front, absorbs 19.7. With only the radiative loss of a perfect absorber with that gap, the film's efficiency would be 5.8%.", "The shift exceeds the gap that it corrects, so the strength of the absorption near the edge is uncertain. In a magnet one shift for all transitions is crude, and those within an ion's own shell, which colour many such crystals, are missing. Its magnetic order, with its orbitals, has less symmetry than the given structure, and so adds to any difference between polarisations. Domains, or warmth, would average that part out. With Pa, spin–orbit coupling could lower the edge by anything from almost nothing to about 1.2 eV, and no value from this spectrum is corrected for that. If p, d or f levels of Pa form a band edge, spin–orbit coupling mixes them, which can brighten a weak or forbidden transition, though not one that parity forbids, and can shrink the spread between polarisations. r²SCAN+rVV10 misplaces the f levels of Pa, so the transitions from or to them are unreliable.", "The order of its spins splits polarisations that the given structure makes alike, so the spread of the onsets is unsure, and the birefringence may owe something to that order.", "HSE06's run for the gap ends with other moments than the ground state's: the net moment per formula unit goes from 0.00 to 1.00 μB.", "The remaining notes are on the crystal's structure and ground state.", "The ground state's moments on protactinium are the spins alone, without the orbital moments that spin–orbit coupling brings. The real moments on protactinium, and their order, may be quite different, or they may vanish.", "In its magnetic order, a distortion shifts atoms by up to 0.01 Å, which is averaged out in the structure that is given."], "on_the_method": {"known_error": "Our tests don't cover a spectrum that fails its checks."}}, "run_times": {"this_property": ["HSE06 single point with band energies, 3 runs (18 atoms, 16 k-points, spin-polarised): from 5.2 min (bands at 4 k-points) to 37 min (bands at 7 k-points) on 16 vCPUs, summing to 54 min.", "PBEsol+U single point, 2 runs (18 atoms, 6 k-points, spin-polarised): 30 to 35 s each on 4 vCPUs (Intel Xeon).", "PBEsol+U search for the lowest filling of the orbitals (18 atoms, 6 k-points, spin-polarised, light settings): 14 min on 4 vCPUs (Intel Xeon).", "r²SCAN+rVV10 single point with independent-particle optics, 2 runs (18 atoms, 192 k-points, spin-polarised): 45 s (1 k-point for the optics, 72 empty bands) and 23 min (136 empty bands, k·p interpolation between the k-points) on 16 vCPUs (AMD EPYC).", "Together these used 22 vCPU-hours."]}}